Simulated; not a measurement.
{"property": "capture of carriers at a defect's level", "host": "Hf₀.₅Zr₀.₅O₂ in hafnia's polar orthorhombic form, with Hf and Zr in alternate (001) planes", "formula": "HfZrO4", "space_group": "Pc", "defect": "Al on a site of Hf next to W on a site of Hf", "symbol": "Al_Hf–W_Hf", "level": "(-2/-3)", "series": ["Capture at the levels of Al_Hf–W_Hf in Hf₀.₅Zr₀.₅O₂ in hafnia's polar orthorhombic form, with Hf and Zr in alternate (001) planes", "Capture at the (-2/-3) level of Al_Hf in Hf₀.₅Zr₀.₅O₂ in hafnia's polar orthorhombic form, with Hf and Zr in alternate (001) planes, alone and with a neighbouring defect", "Capture at the (-2/-3) level of W_Hf in Hf₀.₅Zr₀.₅O₂ in hafnia's polar orthorhombic form, with Hf and Zr in alternate (001) planes, alone and with a neighbouring defect"], "method": "Every value is calculated by DFT, and not measured, in our plane-wave PAW DFT code. Each is under its method's name: the screened hybrid HSE06; DD-r²SCAN, which is r²SCAN with a share of 1/ε∞ = 0.205 of unscreened exact exchange; the middle-range hybrid HISS; or plain r²SCAN, whose gap is too narrow. The cell has 144 sites, on r²SCAN's lattice, with one mean-value k-point and smooth cutoffs centred on 510 eV (HSE06 and HISS) and 540 eV (DD-r²SCAN and r²SCAN). Each charge's start came from a search of many sites, shapes and spins in r²SCAN and HSE06, on an earlier build. HSE06 relaxed those starts. To find two states that a downhill path joins, one charge's structure is then given the other charge and relaxed. Each method relaxed both states at those spins, and followed each along the line through the minima, with closed shells kept unpolarised. Lower electronic states were searched for at both minima's structures, and not at the other points. The points take a looser SCF tolerance than the default, which moved a test's energy by under 0.2 meV. Where the carrier leaves its orbital on the defect, the difference of the two curves is extended as a straight line. Levels have Kumagai and Oba's correction (Phys. Rev. B 89, 195205), and count from that method's own band edges. The ions beyond the cell are added, as a second vibration that a point charge displaces, to the relaxation energies, Huang–Rhys factors, light, barriers and cross-sections. Cross-sections follow Alkauskas, Yan and Van de Walle (Phys. Rev. B 90, 075202), on each method's anharmonic curves. All take HSE06's electron–phonon coupling with the bands within 26 meV of the edge, uncorrected for the cell's charge, and a point charge's Sommerfeld factor at HSE06's harmonic mean mass. That analysis is by our own code. There is no spin–orbit coupling, dispersion term, vibrational entropy or narrowing of the gap by vibrations.", "lab_check": {"result": "This kind missed most of the marks that were set before it was compared with measurements. Only its levels passed. The figures are HSE06's, mostly for Si, Ge and GaN, and no gate oxide or silicon nitride was checked.", "levels": "Passed in HSE06 and DD-r²SCAN, and missed in the other two. 55 of 57 were found, and missed by 0.13 eV on average (10% of the gap), and by up to 0.67. DD-r²SCAN's missed by 0.13, HISS's by 0.18 and r²SCAN's by 0.28. Differences within a host missed by 0.14 eV, which is 90% of their mean size, though those over 0.2 eV had the right sign in 93% of pairs. The only three in oxides (Ga₂O₃ and ZnO) were all about 0.4 eV too shallow (34 to 71% of their depth). HSE06's gaps of GaN and AlN are 8% too narrow, and the other hybrids' 5 to 16% too wide. Oxides' gaps may be further off.", "relaxation_energies": "Missed. 20 were too large by 0.17 eV on average (53% of the measured mean), as an offset and not a factor, and the other hybrids' were larger still. In GaN about 0.07 eV of that comes from how the measured ones are defined. Changes within a host were good to 28%, and those over 0.1 eV had the right sign in 96% of pairs. Ten phonon energies were 37% too low, largely as they leave out the ions beyond the cell.", "light": "Missed. All 16 energies were too low, by 0.45 eV on average (17%; DD-r²SCAN's missed by 12% and HISS's by 11%) and by up to 1.3 in ZnO, though changes over 0.2 eV within a host all had the right sign. Ten widths in GaN were within 11% on average, but their order was unreliable.", "cross_sections": "Missed badly. 30 of 44 got a value. The 16 that release under three times their relaxation energy were off by a median factor of 10, and by up to 10⁵. The other 14 were off by a median factor of about 6,000, and by up to 10¹⁰ or more, nearly all too low, as were all 7 at attractive centres.", "barriers": "Missed. The cross-sections' own had a value for only 11, which missed by 0.02 eV on average, or as much as their size. Of the 16 classical barriers on the curves, 8 were under 0.1 eV, and the rest were 0.12 to 2.3 eV. So a high barrier or a small cross-section here doesn't show that the real capture is slow."}, "known_error": "A random sample, of 69 levels of 25 defects, was repeated in HSE06 in a cell about twice as large, at one k-point. In gaps over 2 eV the levels moved by 0.3% of the gap on average, the relaxation energies by 1.5% of their mean and the barriers by 5% of theirs. In narrower gaps those were 1.3%, 7% and 27%, the last mostly in a few cases. Cross-sections typically moved under twofold, but at worst by over 10⁵ (in Ge). By the later, fuller set of those repeats, about one in nine distances between the minima, and one in seven Huang–Rhys factors, moved by 10% or more. Searching 26 crossings in all coordinates changed their barriers by about 20% of their mean, and lowered 5 by over 0.1 eV. In a small cell, VASP's HSE06 repeated 172 sums of the two relaxation energies to 0.3% of their mean in the wider gaps, and to 0.5% in the narrower. In one more it ended in another electronic state, and was 55% higher. A barrier that rests on an extended curve is rough. Searching 61 defects again, with three times the random moves, found a lower state at 7 of their 183 stable charges (4%).", "definitions": "Q is the mass-weighted distance along the straight line from the higher charge's minimum (x = 0) to the lower's (x = 1). A charge's relaxation energy is its energy at the other's structure above its own minimum. Its phonon energy is from the cell's curvature along Q about that minimum, and its Huang–Rhys factor counts the phonons in its relaxation. A barrier on the curves is the least classical energy at which the two states meet, with the carrier at its band's edge. Tunnelling or a crossing off the line can make a real activation energy far lower, and a repulsive centre's field adds to it. Marcus's is (released − λ)²/4λ, for the mean relaxation energy λ, where the two are within twofold. A capture is inverted if it releases more than the final charge's relaxation energy. Light's energies are vertical ones, between the level and that band's edge. They're given where they lie in the gap and both charges keep the carrier on the defect, and don't show that it glows. A width is at half height, for a Gaussian. It takes one vibration along the line for all those in the cell, and so is narrower than they would give wherever soft and stiff ones both take part. A cross-section is for direct capture by many phonons alone, into one final structure, and is the coefficient over √(3kT/m), with the density-of-states mass. It leaves out capture through excited or hydrogen-like states, other vibrations, Auger capture and light, so a real one can be far larger. The carrier is taken to be in its band, though many oxides trap holes by themselves. A host's atom between the sites, with an empty site beside it, has sometimes just swung aside by about 1 Å, with its bonds whole. A small v is a vacancy.", "notes_with_values_in_HSE06_unless_they_name_another_method": ["In this host HSE06 traps a hole with no defect, about 0.35 eV from its band's edge. So a defect binds one only by as much as its level is deeper than that.", "Some of these results are doubtful; see the notes after them."], "band_gap_eV": {"HSE06": 5.62, "DD-r²SCAN": 6.33, "HISS": 6.49, "r²SCAN": 4.47}, "level_above_valence_band_eV": {"HSE06": 5.18, "DD-r²SCAN": 5.64, "HISS": 6.05, "r²SCAN": 4.27}, "distance_between_the_minima_u½Å": {"HSE06": 3.74, "DD-r²SCAN": 3.78, "HISS": 3.72, "r²SCAN": 3.76}, "longest_move_of_an_atom_Å": {"HSE06": 0.21, "DD-r²SCAN": 0.21, "HISS": 0.2, "r²SCAN": 0.23}, "part_of_each_relaxation_energy_from_ions_beyond_the_cell_eV": 0.29, "states": [{"charge": -2, "net_spin_μB": 3, "structure_in_HSE06": "One W lies 0.30 Å from a 7-fold site of Hf, with 6 O at 2.07 to 2.17 Å. One Al lies on a 7-fold site of Hf, with 6 O at 1.87 to 2.12 Å. Those two atoms are 3.71 Å apart.", "relaxation_energy_eV": {"HSE06": 1.18, "DD-r²SCAN": 1.23, "HISS": 1.28, "r²SCAN": 1.09}, "phonon_energy_meV": {"HSE06": 23, "DD-r²SCAN": 24, "HISS": 25, "r²SCAN": 22}, "Huang_Rhys_factor": {"HSE06": 42.0, "DD-r²SCAN": 43.0, "HISS": 43.0, "r²SCAN": 40.0}}, {"charge": -3, "net_spin_μB": 2, "structure_in_HSE06": "One W lies 0.50 Å from a 7-fold site of Hf, with 6 O at 2.07 to 2.25 Å and 1 Zr at 2.87 Å. One Al lies on a 7-fold site of Hf, with 6 O at 1.87 to 2.13 Å. Those two atoms are 3.84 Å apart.", "relaxation_is_a_rough_one_from_an_extended_curve_in": "HSE06, DD-r²SCAN, HISS and r²SCAN", "relaxation_energy_eV": {"HSE06": 1.01, "DD-r²SCAN": 1.05, "HISS": 1.07, "r²SCAN": 0.98}, "phonon_energy_meV": {"HSE06": 25, "DD-r²SCAN": 25, "HISS": 26, "r²SCAN": 23}, "Huang_Rhys_factor": {"HSE06": 33.0, "DD-r²SCAN": 34.0, "HISS": 34.0, "r²SCAN": 34.0}}], "electron_capture": {"reaction": "Al_Hf–W_Hf(-2) + e⁻ → Al_Hf–W_Hf(-3)", "centre": "repulsive", "energy_released_eV": {"HSE06": 0.44, "DD-r²SCAN": 0.69, "HISS": 0.45, "r²SCAN": 0.2}, "barrier_rests_on_an_extended_curve_in": "DD-r²SCAN and r²SCAN", "barrier_on_the_curves_eV": {"HSE06": 0.1, "DD-r²SCAN": 0.04, "HISS": 0.11, "r²SCAN": 0.17}, "Marcus's_barrier_eV": {"HSE06": 0.1, "DD-r²SCAN": 0.04, "HISS": 0.11, "r²SCAN": 0.17}, "absorbed_light_that_frees_the_carrier_eV": {"HSE06": 1.63, "DD-r²SCAN": 1.92, "HISS": 1.73, "r²SCAN": 1.29}, "direct_multiphonon_cross_section_at_300_K_cm²": {"HSE06": 1.4e-19, "DD-r²SCAN": 1.4e-18, "HISS": 8.4e-20, "r²SCAN": 7.4e-21}, "its_range_among_the_hybrids_in_decades": 1.2, "in_HSE06": {"coupling_eV_per_u½Å": 0.018, "coupling_taken_at": "Al_Hf–W_Hf(-3)", "Sommerfeld_factor_at_300_K": 0.0004, "coefficient_at_300_K_cm³_per_s": 1.2e-12, "cross_section_cm²": {"150 K": 3.1e-21, "450 K": 8.4e-19}, "its_activation_energy_near_300_K_eV": 0.13}}, "hole_capture": {"reaction": "Al_Hf–W_Hf(-3) + h⁺ → Al_Hf–W_Hf(-2)", "centre": "attractive", "energy_released_eV": {"HSE06": 5.18, "DD-r²SCAN": 5.64, "HISS": 6.05, "r²SCAN": 4.27}, "barrier_on_the_curves_eV": {"HSE06": "over 2.5", "DD-r²SCAN": "over 2.5", "HISS": "over 2.5", "r²SCAN": "over 2.5"}, "Marcus's_barrier_eV": {"HSE06": "over 2.5", "DD-r²SCAN": "over 2.5", "HISS": "over 2.5", "r²SCAN": "over 2.5"}, "emitted_light_eV": {"HSE06": 3.99, "DD-r²SCAN": 4.41, "HISS": 4.77, "r²SCAN": 3.18}, "its_width_at_0_K_eV": {"HSE06": 0.5, "DD-r²SCAN": 0.51, "HISS": 0.52, "r²SCAN": 0.48}, "doubts_on_the_cross_section": "In HSE06 the capture releases over three times its relaxation energy, where one vibration gives far too little, and other routes usually take over. The coupling along the line is very weak, as it is where symmetry forbids it, so other vibrations, or a band just past the edge, may carry the capture. An attractive centre often captures much faster through its hydrogen-like states.", "direct_multiphonon_cross_section_at_300_K_cm²": {"HSE06": "under 1e-24", "DD-r²SCAN": "under 1e-24", "HISS": "under 1e-24", "r²SCAN": "under 1e-24"}, "in_HSE06": {"coupling_eV_per_u½Å": 0.0009, "coupling_taken_at": "Al_Hf–W_Hf(-3)", "Sommerfeld_factor_at_300_K": 27.0}}, "agreement_between_methods": {"the_level_lies": {"in the gap's upper half": "HSE06, DD-r²SCAN, HISS and r²SCAN"}, "the_lower_barrier_on_the_curves_is": {"the electron's": "HSE06, DD-r²SCAN, HISS and r²SCAN"}, "the_electron's_capture_is": {"not inverted": "HSE06, DD-r²SCAN, HISS and r²SCAN"}, "the_hole's_capture_is": {"inverted": "HSE06, DD-r²SCAN, HISS and r²SCAN"}, "range_of_λ_among_the_hybrids_as_percent_of_its_mean": 7}, "atoms_in_HSE06": {"orbital_that_takes_the_carrier": "By Löwdin's projections at x = 0.5 and one k-point, which can make like atoms differ, it has 37% on W1 (mostly d) and 32% on Zr1 (mostly d), and 7% on the half of the atoms that is furthest from the defect.", "bonds_and_near_distances_that_change_most_Å_from_-2_to_-3": ["Zr1–W1 3.175 → 2.868", "Zr4–O7 3.161 → 2.910", "O13–Zr1 2.100 → 2.207", "Zr2–O9 2.228 → 2.124", "O8–W1 2.159 → 2.247", "Zr1–O12 2.143 → 2.226"], "columns": "atom | place at x = 0, in Å from the defect's middle | move to x = 1, in Å | moments at x = 0 and 1, in μB | Bader charges likewise", "nearest_atoms": ["W1 | 1.35 -1.27 0.03 | 0.18 -0.02 0.09 | 2.24 1.63 | 2.05 1.73", "Al1 | -1.35 1.27 -0.03 | 0.01 -0.01 0.00 | 0.01 0.00 | 2.59 2.59", "O1 | -0.89 0.17 -1.47 | -0.01 0.01 -0.01 | 0.03 0.01 | -1.44 -1.43", "O2 | -1.00 2.14 1.63 | -0.01 0.00 -0.01 | 0.00 0.00 | -1.46 -1.46", "O3 | -2.38 2.69 -0.83 | 0.00 0.00 0.00 | 0.00 0.00 | -1.47 -1.47", "O4 | 0.22 2.20 -0.80 | 0.00 -0.01 0.01 | 0.00 0.00 | -1.44 -1.44", "O5 | -2.81 0.22 0.94 | 0.01 0.00 0.00 | 0.00 0.00 | -1.45 -1.46", "O6 | 1.61 -2.20 1.85 | -0.11 0.04 0.14 | 0.08 0.06 | -1.34 -1.33", "O7 | 2.91 -2.28 -0.93 | -0.05 -0.10 -0.18 | 0.07 0.05 | -1.35 -1.36", "O8 | -0.22 -0.17 1.03 | 0.01 -0.02 0.00 | 0.05 0.02 | -1.40 -1.40", "O9 | 2.40 0.18 1.16 | -0.06 0.15 0.02 | 0.06 0.03 | -1.37 -1.36", "O10 | 0.24 -2.85 -0.88 | 0.05 -0.02 0.07 | 0.07 0.04 | -1.36 -1.36", "O11 | 2.14 0.14 -1.41 | 0.01 -0.03 0.00 | 0.06 0.06 | -1.39 -1.40", "Zr1 | 3.44 -1.24 2.42 | -0.09 -0.01 -0.09 | 0.06 -0.09 | 2.71 2.48", "Zr2 | 0.78 1.13 2.35 | -0.02 0.01 0.00 | 0.02 0.01 | 2.73 2.71", "Zr3 | 0.75 -3.93 2.42 | -0.02 -0.01 0.02 | 0.04 0.03 | 2.72 2.70", "Zr4 | 0.76 -3.84 -2.66 | 0.03 0.04 0.05 | 0.03 0.01 | 2.72 2.72", "O12 | 2.87 -2.23 4.23 | -0.01 -0.01 0.03 | 0.00 0.00 | -1.38 -1.38", "O13 | 4.78 -0.22 3.67 | 0.01 0.00 -0.03 | 0.00 0.00 | -1.39 -1.40"]}, "curves_in_HSE06": {"columns": "x | Q in u½Å | the cell's energy in eV above its own minimum, of Al_Hf–W_Hf(-2) | of Al_Hf–W_Hf(-3). Brackets mark a point that the curve leaves out, as one charge's electrons are changing their state there or before it, and a dash one that wasn't obtained.", "points": ["-1.54 | -5.77 | 2.609 | –", "-1.16 | -4.35 | 1.418 | –", "-0.79 | -2.96 | 0.624 | –", "-0.40 | -1.50 | 0.150 | (0.865)", "0.00 | 0.00 | 0.000 | (0.657)", "0.25 | 0.93 | 0.055 | 0.434", "0.50 | 1.87 | 0.218 | 0.215", "0.75 | 2.80 | 0.496 | 0.059", "1.00 | 3.74 | 0.898 | 0.000", "1.39 | 5.21 | 1.811 | 0.177", "1.71 | 6.40 | 2.835 | 0.627", "2.04 | 7.61 | 4.163 | 1.424", "2.36 | 8.82 | 5.819 | 2.625"]}, "repeats": {"HSE06_in_96_sites_at_one_k_point": {"note": "A relaxation energy is a rough one, from an extended curve.", "level_above_valence_band_eV": 5.13, "distance_u½Å": 3.79, "relaxation_energies_eV": [1.21, 1.06], "barriers_eV": {"electron": 0.09, "hole": "over 2.5"}}, "HSE06_in_312_sites_at_one_k_point": {"note": "A relaxation energy is a rough one, from an extended curve.", "level_above_valence_band_eV": 5.14, "distance_u½Å": 3.93, "relaxation_energies_eV": [1.21, 1.01], "barriers_eV": {"electron": 0.09, "hole": "over 2.5"}, "cross_sections_at_300_K_cm²": {"electron": 2.3e-19, "hole": "under 1e-24"}}}, "host_crystal": {"primitive_cell_Å": ["0.0000 5.0511 0.0000", "-0.0077 0.0000 5.0781", "5.2654 0.0000 -0.0080"], "supercell_matrix": [[-2, 1, -1], [1, -2, -1], [-1, -2, 1]], "nearest_image_Å": 12.5, "means_over_directions_in_r²SCAN": {"optical_permittivity": 4.88, "static_permittivity": 23.6, "mean_longitudinal_optical_phonon_meV": 83}, "masses_of_one_band_and_valley_in_HSE06": {"electron": {"density_of_states": 1.8, "harmonic_mean": 1.8}, "hole": {"density_of_states": 2.5, "harmonic_mean": 1.7}}}, "notes_on_the_results": {"notes_with_values_in_HSE06_unless_they_name_another_method": ["Al_Hf–W_Hf(-3) is never the lowest charge (a negative U), by at least 0.00 eV: -2 and -4 are equal at 5.17 eV from the valence band's edge."]}, "run_times": ["HSE06 relaxation and search for lower electronic states in our DFT code, 3 runs (144 atoms): 37 to 42 s each on one H100.", "HSE06 in our DFT code: both charges' relaxations, the points of both curves, and the searches for lower electronic states, 3 runs (96 to 312 atoms): 230 to 1,078 s each on one H100.", "HSE06 relaxation of the perfect supercell, and band edges in the primitive cell, in our DFT code, 2 runs (96 to 144 atoms): 12 to 24 s each on one H200.", "HSE06 electron–phonon couplings with the band edges in our DFT code, 2 runs (144 to 312 atoms): 106 to 951 s each on one H100.", "DD-r²SCAN in our DFT code: both charges' relaxations, the points of both curves, and the searches for lower electronic states (144 atoms): 431 s on one H100.", "DD-r²SCAN relaxation of the perfect supercell, and band edges in the primitive cell, in our DFT code (144 atoms): 24 s on one H200.", "HISS in our DFT code: both charges' relaxations, the points of both curves, and the searches for lower electronic states (144 atoms): 475 s on one H100.", "HISS relaxation of the perfect supercell, and band edges in the primitive cell, in our DFT code (144 atoms): 34 s on one H200.", "r²SCAN in our DFT code: both charges' relaxations, the points of both curves, and the searches for lower electronic states (144 atoms): 1,076 s on 32 vCPUs (Intel Xeon 6975P-C).", "r²SCAN relaxation of the perfect supercell, and band edges in the primitive cell, in our DFT code (144 atoms): 17 s on 32 vCPUs (AMD EPYC).", "HSE06 relaxation of the perfect supercell, and band edges in the primitive cell, in our DFT code (312 atoms): 29 s on one H100.", "HSE06 search for the two states' crossing in all coordinates, in our DFT code (144 atoms): 415 s on one H100.", "two points in the RPA on HSE06's orbitals in our DFT code, in the small cell, 2 runs (96 atoms): 416 to 1,000 s each on one H100."]}